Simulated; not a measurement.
{"material": "amorphous SiO₂/largely crystalline HfO₂ with an oxide layer of 75% Lu and 25% La", "family": "dipole layers between amorphous silica and largely crystalline hafnia", "design": {"dopant": "La", "codopant": "Lu", "share": 75}, "added_cations_1e14_per_cm2": {"La": 1.81, "Lu": 5.44}, "method": "Learned potentials made this structure. NEP89 quenched the two films, and PET-MAD relaxed them, and then, with every mass set to 25 u, melted the middle of the stack at 5000 K, held it at 3200 K for 4.5 ps, cooled it to 1400 K in 9 ps and then to 100 K, and relaxed it. r²SCAN at 500 eV (PAW, Γ point, dipole correction) then relaxed it for up to 12 steps, towards 0.12 eV/Å. Atoms tagged 0 stayed where the potentials put them, and those tagged 2 moved as one body. The undoped stacks' and crystalline oxides' values were calculated beforehand in the DFT code, with the same PAW files. A threshold shift is the vacuum step of a blank, which is the same stack with a layer of HfO₂, less this stack's.", "check_against_measurements": "This method missed its check: for six elements, differences between mean shifts were 0.32 V off, where 0.25 was allowed and predicting no change gives 0.44. That supports a large change's direction, and not its size. The other quantities are unchecked. No measured shift was compared for Lu.", "limits": "There is no silicon channel, gate metal or fixed charge, and the layer was put at the interface by hand. The potentials have no explicit long-range electrostatics. PET-MAD's energies favour large dipoles more than r²SCAN's do, so it probably exaggerates differences between layers. The slab's free faces can set its gap. The melt's height is fixed by an assumed volume for each oxide, which the added thickness mostly repeats.", "note": "This is one small glass. Its step scatters from glass to glass by 0.6 to 1.2 V, depending on the layer, so only the mean of many is a prediction. A state's shares are as the DFT code divides it among the atoms, and another division would give other shares.", "zero_of_the_shifts": "The blank only adds HfO₂ to HfO₂, which should shift nothing, yet its vacuum step lies 0.26 ± 0.05 V from that of the stack with no layer, for an unknown cause. So the zero of these shifts is unsure by about that much, and those from the blank were mostly more negative than the measured ones.", "threshold_shift_of_all_cells_V": {"mean": -0.294, "standard_error": 0.073, "cells": 128, "mean_from_the_stack_with_no_layer": -0.029}, "r2SCAN": {"vacuum_step_hafnia_less_silica_eV": -1.71, "slab_gap_eV": 4.128, "highest_filled_state_shares": {"Si": 0.0, "O": 0.96, "Hf": 0.04, "Lu": 0.0, "La": 0.0}, "lowest_empty_state_shares": {"Si": 0.0, "O": 0.41, "Hf": 0.48, "Lu": 0.01, "La": 0.1}, "threshold_shift_V": 0.016, "largest_force_left_eV_per_angstrom": 0.112, "dopants": {"La": {"effective_coordination_number": 5.24, "oxygen_bond_angstrom": 2.41, "share_of_its_oxygens_on_Si": 0.5, "share_of_its_oxygens_on_Hf": 0.58}, "Lu": {"effective_coordination_number": 5.26, "oxygen_bond_angstrom": 2.201, "share_of_its_oxygens_on_Si": 0.54, "share_of_its_oxygens_on_Hf": 0.71}}, "Si_O_Si_bridges": 39, "oxygens_on_one_Si": 18, "O_O_bonds": 0}, "structure_from_the_learned_potentials": {"cell_angstrom": [10.5, 10.5, 29.0], "elements": "Si O O O O O Si O O O O O Si Si O Si O O O Si O O O Si O Si Si Si O O Si Si O Si Si Si O O O Si Si O Si O O Si O O O O O Si O Si O O O O Si O Si O Si O O O O O O O O O O O O O O O Hf Hf O O O O O Hf Hf Hf Hf O O O O O O O Hf O Hf Hf O Hf O Hf Hf O O O O O Hf O O O O O O Hf O O O Hf O O Hf Hf O Hf O O Hf O Hf Hf O Hf O O O O O O Hf Hf Lu O Lu O O Lu Lu O O O La O O La O O Lu O Lu O", "tags": "11011111001111111000010010000111011000100000100000101010101000101110011111122212122121211121221121222221222111211212211212111112221221221112221111111111111111111111", "positions_angstrom": [[10.38, 2.109, 11.588], [3.212, 4.334, 12.396], [5.498, 1.942, 7.598], [6.968, 3.602, 13.257], [0.143, 0.572, 12.069], [2.944, 0.536, 11.97], [2.465, 6.646, 9.263], [1.393, 5.922, 12.602], [8.62, 5.064, 6.499], [3.021, 6.167, 7.805], [3.091, 6.676, 17.355], [4.57, 10.1, 10.164], [4.882, 8.539, 10.292], [6.598, 8.338, 15.138], [3.599, 7.554, 10.024], [10.035, 10.071, 13.232], [6.115, 4.782, 10.421], [2.45, 4.68, 5.596], [6.457, 4.384, 7.828], [3.416, 8.642, 6.06], [3.221, 0.674, 7.238], [8.212, 5.855, 9.063], [1.993, 8.897, 6.856], [6.089, 3.212, 6.776], [8.515, 10.079, 13.73], [8.752, 9.887, 7.121], [2.376, 6.126, 6.29], [6.188, 8.374, 7.611], [5.011, 3.895, 5.773], [3.754, 1.887, 9.734], [1.82, 4.693, 11.622], [4.143, 0.921, 11.012], [9.232, 0.253, 5.821], [7.566, 5.449, 10.487], [8.496, 3.987, 12.815], [0.744, 7.982, 7.382], [3.233, 3.182, 7.591], [9.786, 8.64, 7.293], [1.136, 7.545, 8.921], [7.53, 5.58, 7.615], [8.826, 3.444, 6.4], [0.48, 1.343, 7.439], [0.002, 1.269, 5.879], [3.533, 9.895, 5.029], [2.082, 5.327, 10.145], [3.462, 3.5, 5.992], [7.404, 2.807, 5.928], [4.726, 8.61, 6.993], [8.807, 0.345, 8.44], [3.287, 2.171, 5.085], [5.127, 6.051, 12.958], [3.953, 1.818, 8.14], [5.297, 1.703, 11.867], [2.821, 0.724, 5.632], [0.942, 3.335, 11.685], [9.991, 2.781, 5.472], [7.13, 7.563, 13.839], [9.069, 2.975, 7.942], [6.246, 7.136, 12.521], [6.768, 6.92, 7.193], [9.789, 1.638, 8.499], [0.836, 6.633, 6.452], [1.665, 10.414, 17.708], [7.237, 9.408, 6.947], [5.43, 8.354, 11.812], [10.166, 1.941, 10.008], [9.153, 2.472, 12.613], [3.229, 7.18, 5.379], [1.272, 0.677, 5.118], [0.212, 8.64, 12.854], [8.622, 4.491, 11.259], [6.071, 8.308, 9.218], [3.254, 5.391, 20.24], [10.317, 5.206, 17.261], [7.613, 8.795, 16.293], [10.066, 5.388, 23.921], [2.009, 5.394, 23.961], [7.577, 3.646, 22.153], [7.686, 0.232, 19.801], [0.861, 0.139, 23.541], [1.515, 6.083, 15.144], [10.104, 3.638, 21.964], [2.01, 8.888, 23.961], [8.323, 1.572, 15.67], [4.811, 5.4, 23.902], [6.518, 8.169, 18.079], [3.442, 8.893, 22.426], [0.411, 3.129, 17.082], [3.92, 9.11, 15.849], [1.657, 3.07, 15.678], [4.812, 1.9, 23.904], [3.307, 0.29, 15.047], [10.103, 7.14, 21.965], [4.852, 7.145, 21.944], [8.827, 1.74, 20.381], [3.381, 1.712, 20.296], [8.694, 5.396, 22.449], [1.067, 7.147, 19.006], [8.694, 1.896, 22.448], [0.862, 7.141, 23.543], [7.579, 7.148, 22.153], [6.102, 0.148, 23.536], [4.811, 8.898, 23.9], [1.028, 6.961, 16.846], [0.863, 3.64, 23.543], [2.323, 0.14, 22.143], [4.851, 3.643, 21.948], [8.876, 9.036, 20.314], [4.866, 9.413, 17.648], [4.086, 3.598, 17.795], [6.104, 3.647, 23.536], [5.724, 1.988, 15.904], [3.501, 8.941, 20.177], [7.251, 5.398, 23.965], [6.22, 9.305, 19.716], [2.326, 3.643, 22.146], [10.066, 8.896, 23.92], [3.157, 5.895, 13.913], [0.492, 0.966, 17.192], [2.013, 1.89, 23.96], [8.336, 7.104, 18.351], [6.104, 7.148, 23.533], [9.016, 5.448, 20.177], [5.652, 9.581, 14.73], [3.324, 7.142, 19.299], [8.551, 4.984, 18.261], [1.418, 3.257, 18.816], [3.443, 1.893, 22.429], [7.254, 1.899, 23.971], [7.576, 0.15, 22.154], [3.248, 3.535, 19.502], [7.251, 8.899, 23.966], [3.442, 5.395, 22.428], [4.505, 0.068, 19.382], [2.323, 7.143, 22.141], [8.694, 8.899, 22.447], [6.09, 1.373, 19.014], [8.198, 0.264, 17.932], [4.038, 4.612, 15.135], [4.85, 0.146, 21.947], [10.071, 1.89, 23.917], [10.102, 0.136, 21.962], [9.786, 7.314, 19.879], [7.208, 2.118, 17.232], [9.359, 10.191, 16.05], [5.296, 6.744, 18.718], [5.261, 3.902, 12.015], [5.601, 7.382, 16.069], [10.173, 7.924, 15.811], [4.961, 5.368, 16.879], [3.582, 2.306, 15.989], [1.975, 9.064, 16.829], [0.433, 0.023, 14.529], [9.006, 3.035, 17.936], [0.602, 1.343, 20.192], [1.076, 9.966, 19.136], [7.427, 6.729, 11.499], [6.801, 1.21, 13.87], [6.857, 4.345, 17.414], [3.068, 0.772, 17.849], [2.196, 9.849, 13.425], [9.202, 4.995, 13.812], [10.32, 6.758, 13.902], [3.217, 8.012, 14.264]]}, "structure_after_r2SCAN": {"cell_angstrom": [10.5, 10.5, 29.0], "elements": "Si O O O O O Si O O O O O Si Si O Si O O O Si O O O Si O Si Si Si O O Si Si O Si Si Si O O O Si Si O Si O O Si O O O O O Si O Si O O O O Si O Si O Si O O O O O O O O O O O O O O O Hf Hf O O O O O Hf Hf Hf Hf O O O O O O O Hf O Hf Hf O Hf O Hf Hf O O O O O Hf O O O O O O Hf O O O Hf O O Hf Hf O Hf O O Hf O Hf Hf O Hf O O O O O O Hf Hf Lu O Lu O O Lu Lu O O O La O O La O O Lu O Lu O", "tags": "11011111001111111000010010000111011000100000100000101010101000101110011111122212122121211121221121222221222111211212211212111112221221221112221111111111111111111111", "positions_angstrom": [[10.478, 2.08, 11.571], [3.326, 4.302, 12.353], [5.498, 1.942, 7.598], [7.118, 3.58, 13.255], [0.213, 0.532, 12.014], [3.008, 0.538, 11.993], [2.474, 6.653, 9.26], [1.491, 5.846, 12.627], [8.62, 5.064, 6.499], [3.021, 6.167, 7.805], [3.29, 6.626, 17.353], [4.6, 10.096, 10.169], [4.9, 8.534, 10.291], [6.766, 8.282, 15.124], [3.613, 7.558, 10.022], [10.178, 10.032, 13.201], [6.31, 4.637, 10.441], [2.45, 4.68, 5.596], [6.457, 4.384, 7.828], [3.416, 8.642, 6.06], [3.221, 0.674, 7.238], [8.272, 5.831, 9.04], [1.993, 8.897, 6.856], [6.089, 3.212, 6.776], [8.659, 10.018, 13.702], [8.752, 9.887, 7.121], [2.376, 6.126, 6.29], [6.188, 8.374, 7.611], [5.011, 3.895, 5.773], [3.79, 1.883, 9.743], [1.92, 4.651, 11.605], [4.199, 0.92, 11.019], [9.232, 0.253, 5.821], [7.697, 5.426, 10.491], [8.644, 3.996, 12.853], [0.744, 7.982, 7.382], [3.233, 3.182, 7.591], [9.786, 8.64, 7.293], [1.141, 7.544, 8.923], [7.53, 5.58, 7.615], [8.826, 3.444, 6.4], [0.48, 1.343, 7.439], [0.002, 1.269, 5.879], [3.533, 9.895, 5.029], [2.116, 5.332, 10.145], [3.462, 3.5, 5.992], [7.404, 2.807, 5.928], [4.726, 8.61, 6.993], [8.807, 0.345, 8.44], [3.287, 2.171, 5.085], [5.239, 6.005, 12.92], [3.953, 1.818, 8.14], [5.374, 1.662, 11.88], [2.821, 0.724, 5.632], [1.08, 3.271, 11.646], [9.991, 2.781, 5.472], [7.233, 7.527, 13.788], [9.069, 2.975, 7.942], [6.317, 7.127, 12.48], [6.768, 6.92, 7.193], [9.789, 1.638, 8.499], [0.836, 6.633, 6.452], [1.873, 10.367, 17.718], [7.237, 9.408, 6.947], [5.451, 8.337, 11.814], [10.171, 1.949, 10.006], [9.3, 2.488, 12.635], [3.229, 7.18, 5.379], [1.272, 0.677, 5.118], [0.374, 8.596, 12.864], [8.814, 4.593, 11.332], [6.082, 8.303, 9.217], [3.481, 5.324, 20.252], [10.517, 5.149, 17.312], [7.805, 8.701, 16.274], [10.283, 5.311, 23.939], [2.226, 5.317, 23.978], [7.794, 3.569, 22.17], [7.912, 0.148, 19.797], [1.078, 0.062, 23.559], [1.672, 6.029, 15.166], [10.32, 3.561, 21.982], [2.227, 8.81, 23.978], [8.475, 1.485, 15.686], [5.027, 5.323, 23.92], [6.716, 8.088, 18.074], [3.658, 8.816, 22.444], [0.609, 3.083, 17.126], [4.094, 9.008, 15.862], [1.867, 3.052, 15.744], [5.029, 1.822, 23.922], [3.474, 0.202, 15.071], [10.32, 7.063, 21.982], [5.069, 7.068, 21.962], [9.029, 1.662, 20.398], [3.601, 1.637, 20.307], [8.911, 5.319, 22.466], [1.278, 7.089, 19.045], [8.91, 1.819, 22.466], [1.078, 7.064, 23.561], [7.796, 7.071, 22.171], [6.319, 0.071, 23.554], [5.028, 8.82, 23.918], [1.221, 6.899, 16.877], [1.079, 3.562, 23.561], [2.54, 0.063, 22.16], [5.068, 3.566, 21.966], [9.09, 8.949, 20.333], [5.035, 9.315, 17.673], [4.287, 3.542, 17.815], [6.32, 3.57, 23.553], [5.901, 1.963, 15.91], [3.729, 8.86, 20.198], [7.468, 5.321, 23.983], [6.44, 9.223, 19.712], [2.542, 3.566, 22.164], [10.283, 8.819, 23.938], [3.285, 5.816, 13.908], [0.69, 0.903, 17.205], [2.23, 1.812, 23.978], [8.539, 7.026, 18.378], [6.32, 7.07, 23.551], [9.203, 5.364, 20.207], [5.828, 9.545, 14.763], [3.537, 7.072, 19.307], [8.73, 4.914, 18.29], [1.639, 3.2, 18.852], [3.659, 1.815, 22.446], [7.47, 1.822, 23.988], [7.792, 0.072, 22.172], [3.474, 3.464, 19.528], [7.468, 8.822, 23.984], [3.658, 5.318, 22.446], [4.714, -0.016, 19.386], [2.539, 7.066, 22.159], [8.91, 8.821, 22.465], [6.307, 1.288, 19.012], [8.438, 0.162, 17.946], [4.21, 4.552, 15.109], [5.067, 0.069, 21.965], [10.288, 1.813, 23.935], [10.318, 0.059, 21.979], [9.986, 7.229, 19.899], [7.388, 2.065, 17.243], [9.553, 10.116, 16.058], [5.499, 6.659, 18.699], [5.393, 3.858, 12.04], [5.769, 7.324, 16.053], [10.372, 7.896, 15.858], [5.146, 5.295, 16.865], [3.763, 2.205, 16.036], [2.163, 9.008, 16.852], [0.572, 0.012, 14.494], [9.191, 2.967, 17.939], [0.817, 1.29, 20.21], [1.33, 9.93, 19.167], [7.455, 6.758, 11.408], [6.974, 1.168, 13.881], [7.04, 4.27, 17.429], [3.279, 0.727, 17.845], [2.352, 9.793, 13.451], [9.326, 4.97, 13.905], [10.48, 6.72, 13.942], [3.379, 7.93, 14.279]]}, "run_times": ["melt and quench of 2 cells with the learned potential PET-MAD, 64 runs (164 atoms): 2,063 to 4,478 s each on 4 vCPUs (AMD EPYC, Intel Xeon).", "r²SCAN relaxation, 128 runs (164 atoms): 134 to 1,118 s each on 16 vCPUs (AMD EPYC, Intel Xeon).", "HSE06 single point, 4 runs (164 atoms): 460 to 933 s each on 16 vCPUs (AMD EPYC, Intel Xeon)."]}